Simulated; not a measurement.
{"formula": "K2EuIO6", "space_group": "Fm-3m", "property": "band gap", "method": {"name": "HSE06, without phonons or spin–orbit coupling", "program": "dft", "known_error": "We have no test on trivalent europium, whose empty 4f level may set the gap, and in our tests on three chalcogenides of divalent europium, whose gaps start from 4f levels, HSE06 was 1 to 1.5 eV narrower than the measured gap."}, "notes": ["The least direct gap is taken within one spin.", "HSE06's band edges were sought on its k-mesh, at points where the ground state's bands lie at or near their edges, and where its own levels pointed to a narrower gap. So a place that symmetry doesn't fix is usually taken from those bands, and is only rough.", "Spin–orbit coupling, which is left out, splits a partly filled f shell, and may change this gap markedly.", "Coordinates of k are in the reciprocal axes of the conventional cell.", "The remaining notes are on the crystal's structure and ground state.", "r²SCAN puts Eu's filled 4f levels too high, which narrows the gap of a compound of divalent Eu or closes it, and its volume can be 5% too small. It also binds trivalent Eu too weakly, by about 0.6 eV for each Eu atom beyond its usual error, in our test against measurement.", "r²SCAN can choose the wrong magnetic order, or give one to a crystal that really has none."], "caution": "The crystal's structure or ground state is in some doubt; see the notes after the results.", "values": {"band_gap_eV": 2.77, "gap_type": "indirect", "valence_top_at": "Γ", "conduction_bottom_at": "L", "least_direct_gap_eV": 2.97, "least_direct_gap_at": "near k = (0.25, 0.25, 0.25)", "band_gap_with_spin_orbit_eV": null}, "structure": {"cell": {"a": 8.326}, "sites": [["K", "8c", 0.25, 0.25, 0.25], ["Eu", "4a", 0, 0, 0], ["I", "4b", 0.5, 0.5, 0.5], ["O", "24e", 0.2741, 0, 0]], "relaxed_in": "r²SCAN", "starting_structure": "a guess, made by putting other elements into another crystal's structure, and relaxing or resizing it with learned potentials"}, "ground_state": {"method": "r²SCAN", "program": "dft", "energy_above_hull_meV_per_atom": 0, "band_gap_eV": 0.19, "band_gap_with_spin_orbit_eV": 0.22, "magnetic_order": "ferromagnetic", "kind_of_order_is_decided_in_this_method": false}, "notes_on_the_results": {"notes": ["Both edges belong to the majority spin.", "HSE06 with spin–orbit coupling isn't set up here for magnets. The change that the coupling makes in r²SCAN would leave a gap of 2.80 eV, but what it does to this partly filled shell there needn't hold in HSE06.", "The remaining notes are on the crystal's structure and ground state.", "Its Eu has a moment of about 6 μB, which marks it as trivalent, or nearly so. The real trivalent ion has no moment in its ground state, since its orbital moment, which is left out here, cancels its spin. r²SCAN also puts its one empty majority-spin 4f level at or just above the Fermi level, which closes any real gap or makes it far too narrow.", "The magnetic order is undecided, since the lowest states are too close to rank with confidence."]}, "run_times": {"this_property": ["HSE06 single point (10 atoms, 4×4×4 k-mesh, spin-polarised): 23 s on 16 vCPUs (Intel Xeon)."]}}